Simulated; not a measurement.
{"formula": "Ba7CuFe6F34", "space_group": "C2/m", "property": "magnetic ground state among collinear orders", "method": {"name": "r²SCAN+U (U = 2.5 eV on Fe)", "program": "dft", "known_error": "On oxides and halides with a U in our tests, it told rightly whether a magnet has a net moment or is an antiferromagnet in 158 of 184, missed measured ordered moments by 0.3 μB on average, and gave an order to 10 of 11 that really have none. Its competing phases and elements may have used one too. Put on one zero, their energies agreed within 0.13 meV per atom in nine of ten, but about one magnetic run in fifty ended in another state."}, "notes": ["The moments are spins alone, and a site's is that within a sphere whose radius is about 0.4 of its atom's shortest bond.", "A label such as Fe1 counts that element's sites, in the structure's order."], "caution": "Some of these results are doubtful; see the notes after them.", "structure": {"cell": {"a": 17.004, "b": 11.378, "c": 7.681, "beta": 101.55}, "sites": [["Ba", "2a", 0, 0, 0], ["Ba", "4i", 0.2642, 0, 0.1308], ["Ba", "8j", 0.1405, 0.299, 0.3004], ["Cu", "2d", 0, 0.5, 0.5], ["Fe", "4i", 0.1743, 0, 0.5417], ["Fe", "8j", 0.1097, 0.2438, 0.8007], ["F", "4i", 0.1131, 0, 0.3033], ["F", "4i", 0.2541, 0, 0.7612], ["F", "4i", 0.441, 0, 0.6781], ["F", "8j", -0.0002, 0.2051, 0.2012], ["F", "8j", 0.0848, 0.3631, 0.6136], ["F", "8j", 0.1086, 0.1237, 0.612], ["F", "8j", 0.1196, 0.3688, 0.9706], ["F", "8j", 0.134, 0.1305, 0.9962], ["F", "8j", 0.222, 0.2603, 0.8045], ["F", "8j", 0.2392, 0.1182, 0.4547]], "relaxed_in": "r²SCAN+U (U = 2.5 eV on Fe)", "starting_structure": "a measured one from the Crystallography Open Database"}, "values": {"magnetic_order": "ferrimagnetic", "kind_of_order_is_decided_in_this_method": false, "net_moment_μB_per_formula_unit": 9.0, "magnetisation_T": 0.14, "site_moments_μB": {"Cu": -0.74, "Fe1": -4.06, "Fe2": 4.06, "F1": -0.1, "F2": -0.09, "F3": -0.06, "F4": 0.09, "F5": 0.07, "F7": 0.1, "F8": 0.08, "F9": 0.1, "F10": -0.09}, "list_of_orders": [{"order": "the ground state's order (spins opposed in all of the Fe1–Fe2 pairs at 3.71 Å, all of the Cu–Fe2 pairs at 3.95 Å, none of the Fe2–Fe2 pairs at 5.13 Å and none at 5.28 Å)", "energy_meV_per_magnetic_atom": -24}, {"order": "spins opposed in all of the Fe1–Fe2 pairs at 3.71 Å, all of the Cu–Fe2 pairs at 3.95 Å, all of the Fe2–Fe2 pairs at 5.13 Å and all at 5.28 Å", "energy_meV_per_magnetic_atom": -23}, {"order": "spins opposed in all of the Fe1–Fe2 pairs at 3.71 Å, all of the Cu–Fe2 pairs at 3.95 Å, all of the Fe2–Fe2 pairs at 5.13 Å and none at 5.28 Å", "energy_meV_per_magnetic_atom": -23}, {"order": "Cu opposed to Fe (spins opposed in none of the Fe1–Fe2 pairs at 3.71 Å, all of the Cu–Fe2 pairs at 3.95 Å, none of the Fe2–Fe2 pairs at 5.13 Å and none at 5.28 Å)", "energy_meV_per_magnetic_atom": -5.5}, {"order": "parallel spins", "energy_meV_per_magnetic_atom": 0}]}, "ground_state": {"method": "r²SCAN+U", "program": "dft", "energy_above_hull_meV_per_atom": 0}, "notes_on_the_results": {"notes": ["By their coarse meshes of k-points, the list's energies can be several meV off.", "The magnetic order is undecided, since the lowest states are too close to rank with confidence. One of them has opposed spins and no net moment, and the values are for another. Spins are opposed in all of the Fe1–Fe2 pairs at 3.71 Å and in all of the Cu–Fe2 pairs at 3.95 Å. The pairs that F bridges at over 140° are Fe–F–Fe at 3.71 Å (141°), all opposed; and Cu–F–Fe at 3.95 Å (145°), all opposed.", "This is the lowest state found from 43 collinear starts. The list's distances and energies, per Cu or Fe atom, are from rougher runs with fewer k-points, on the structure relaxed from parallel spins. With the two compared states relaxed and with the full k-points, this state lies 24 meV per Cu or Fe atom below parallel spins. The list leaves out further states, from −23 up.", "The crystal has moments on Cu, which has no U, and in our tests on such compounds the gap in r²SCAN+U was typically a third of HSE06's."]}}